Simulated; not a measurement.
{"material": "amorphous SiO₂/largely crystalline HfO₂ with an oxide layer of 75% Na and 25% Tb", "family": "dipole layers between amorphous silica and largely crystalline hafnia", "design": {"dopant": "Na", "codopant": "Tb", "share": 25}, "added_cations_1e14_per_cm2": {"Na": 5.44, "Tb": 1.81}, "method": "Learned potentials made this structure. NEP89 quenched the two films, and PET-MAD relaxed them, and then, with every mass set to 25 u, melted the middle of the stack at 5000 K, held it at 3200 K for 4.5 ps, cooled it to 1400 K in 9 ps and then to 100 K, and relaxed it. r²SCAN in our DFT code at 500 eV (PAW, Γ point, dipole correction) then relaxed it for up to 12 steps, towards 0.12 eV/Å. Atoms tagged 0 stayed where the potentials put them, and those tagged 2 moved as one body. The undoped stacks' and crystalline oxides' values were calculated beforehand in our DFT code, with the same PAW files. A threshold shift is the vacuum step of a blank, which is the same stack with a layer of HfO₂, less this stack's. The learned potential is poor for open 4f shells, so it melted Y in place of Tb, and only the DFT relaxation tells the two apart. There Tb is trivalent, with its 4f electrons held in the core, so their levels are left out of the gap.", "check_against_measurements": "This method missed its check: for six elements, differences between mean shifts were 0.32 V off, where 0.25 was allowed and predicting no change gives 0.44. That supports a large change's direction, and not its size. The other quantities are unchecked. No measured shift was compared for Na. No measured shift was compared for Tb.", "limits": "There is no silicon channel, gate metal or fixed charge, and the layer was put at the interface by hand. The potentials have no explicit long-range electrostatics. PET-MAD's energies favour large dipoles more than r²SCAN's do, so it probably exaggerates differences between layers. The slab's free faces can set its gap. The melt's height is fixed by an assumed volume for each oxide, which the added thickness mostly repeats.", "note": "This is one small glass. Its step scatters from glass to glass by 0.6 to 1.2 V, depending on the layer, so only the mean of many is a prediction. A state's shares are as our DFT code divides it among the atoms, and another division would give other shares.", "caution": "Some of these results are doubtful; see the notes after them.", "zero_of_the_shifts": "The blank only adds HfO₂ to HfO₂, which should shift nothing, yet its vacuum step lies 0.26 ± 0.05 V from that of the stack with no layer, for an unknown cause. So the zero of these shifts is unsure by about that much, and those from the blank were mostly more negative than the measured ones.", "threshold_shift_of_all_cells_V": {"mean": -1.317, "standard_error": 0.083, "cells": 126, "mean_from_the_stack_with_no_layer": -1.059}, "r2SCAN": {"vacuum_step_hafnia_less_silica_eV": 0.541, "slab_gap_eV": 3.691, "highest_filled_state_shares": {"Si": 0.0, "O": 0.95, "Hf": 0.05, "Tb": 0.0, "Na": 0.0}, "lowest_empty_state_shares": {"Si": 0.3, "O": 0.65, "Hf": 0.0, "Tb": 0.01, "Na": 0.04}, "threshold_shift_V": -2.516, "largest_force_left_eV_per_angstrom": 0.115, "dopants": {"Na": {"effective_coordination_number": 4.25, "oxygen_bond_angstrom": 2.433, "share_of_its_oxygens_on_Si": 0.81, "share_of_its_oxygens_on_Hf": 0.38}, "Tb": {"effective_coordination_number": 5.27, "oxygen_bond_angstrom": 2.277, "share_of_its_oxygens_on_Si": 0.82, "share_of_its_oxygens_on_Hf": 0.36}}, "Si_O_Si_bridges": 38, "oxygens_on_one_Si": 20, "O_O_bonds": 0}, "structure_from_the_learned_potentials": {"cell_angstrom": [10.5, 10.5, 29.0], "elements": "Si Si O O O Si O Si Si O O Si O O Si O O O O O O Si O O Si Si Si Si O O O Si O O O O Si O Si O O O O O Si O O O Si O O Si O Si O O Si O O O Si O Si O O O O O Si O Si O O O O Hf O Hf O Hf O O Hf O Hf Hf O O Hf O O O Hf O Hf O Hf O O O Hf O Hf O Hf Hf O Hf O O O O O O O O O O O O Hf O O O O Hf Hf O O Hf O O O Hf Hf Hf O Hf O O Hf O O O Tb Na O O O Na Na O Na Na Tb O O Na", "tags": "01101100010001111011011010111101100111011111110010010011101000001100010021211111222212222112121221111122111221211121212122121212122221222111221111111111111111", "positions_angstrom": [[5.265, 9.789, 6.544], [7.528, 5.766, 9.556], [9.565, 6.81, 15.664], [4.364, 3.748, 6.948], [8.596, 5.338, 10.687], [3.825, 7.932, 11.675], [2.082, 4.79, 7.599], [4.171, 7.804, 8.557], [0.012, 1.104, 7.27], [3.459, 9.403, 12.19], [4.382, 6.175, 8.276], [0.307, 8.926, 6.279], [2.952, 1.602, 7.753], [6.844, 9.77, 11.394], [1.119, 7.032, 12.258], [7.384, 3.092, 13.224], [6.779, 5.55, 12.829], [5.263, 8.869, 7.921], [10.211, 3.67, 11.731], [0.757, 8.567, 12.353], [6.665, 4.502, 9.069], [3.005, 0.484, 11.852], [1.791, 2.928, 9.486], [0.81, 10.486, 6.382], [8.33, 9.113, 11.433], [8.231, 9.89, 6.516], [0.626, 3.472, 16.334], [8.564, 8.121, 15.801], [5.261, 7.636, 12.423], [9.272, 10.261, 12.061], [0.596, 0.721, 8.769], [6.092, 4.01, 12.885], [1.557, 0.852, 12.433], [3.448, 6.298, 5.908], [4.139, 8.991, 5.617], [7.148, 7.781, 15.072], [0.542, 6.287, 15.235], [7.532, 2.202, 10.292], [2.056, 1.378, 9.086], [8.034, 7.773, 12.378], [9.061, 8.466, 10.092], [9.335, 9.466, 15.197], [6.543, 6.771, 10.39], [4.94, 4.152, 13.979], [10.149, 4.839, 10.654], [2.926, 1.333, 18.424], [1.498, 8.148, 5.488], [10.365, 4.466, 9.075], [5.932, 1.012, 16.172], [6.758, 9.815, 5.857], [2.825, 8.132, 7.698], [6.304, 3.173, 9.966], [8.307, 6.558, 8.368], [2.994, 7.885, 6.091], [3.977, 8.029, 10.101], [2.912, 0.592, 10.207], [6.709, 6.914, 12.007], [8.932, 0.849, 6.907], [2.777, 6.85, 12.228], [9.318, 9.075, 5.59], [3.603, 5.219, 7.168], [0.397, 2.699, 7.16], [4.455, 2.186, 7.555], [5.073, 0.924, 6.718], [5.585, 3.696, 11.335], [0.571, 6.141, 11.022], [5.297, 2.321, 8.954], [10.45, 8.149, 7.697], [1.056, 3.74, 8.269], [4.258, 1.161, 12.584], [9.045, 8.014, 8.527], [8.076, 9.159, 7.949], [2.154, 5.575, 23.452], [4.394, 1.28, 15.816], [9.15, 5.575, 23.449], [8.676, 1.001, 15.771], [9.743, 1.338, 14.116], [4.375, 5.784, 19.043], [0.138, 7.235, 18.63], [7.259, 0.384, 19.258], [9.143, 2.766, 23.508], [2.149, 0.325, 23.458], [0.401, 1.617, 23.086], [0.405, 0.363, 21.503], [0.359, 10.164, 13.566], [9.156, 9.454, 21.989], [9.155, 0.326, 23.46], [0.4, 3.089, 21.7], [3.902, 6.865, 23.085], [5.261, 1.413, 19.424], [1.73, 2.357, 16.029], [5.651, 8.015, 23.512], [9.28, 2.894, 18.5], [5.647, 0.324, 23.445], [1.769, 8.085, 17.792], [7.41, 0.358, 21.502], [2.153, 4.202, 21.981], [9.408, 4.52, 19.734], [2.306, 4.176, 19.914], [0.274, 1.949, 19.239], [3.903, 2.919, 19.309], [5.395, 4.267, 19.905], [9.147, 4.2, 21.983], [7.388, 5.611, 21.502], [0.714, 5.464, 19.374], [3.995, 10.281, 19.313], [1.818, 10.147, 14.897], [5.645, 4.205, 21.985], [2.154, 2.767, 23.509], [0.965, 9.956, 17.467], [2.152, 8.017, 23.511], [9.607, 2.823, 16.397], [2.059, 9.549, 19.822], [5.747, 9.407, 19.846], [7.406, 8.335, 21.7], [6.078, 10.4, 17.393], [5.647, 5.573, 23.463], [8.987, 9.702, 19.88], [3.89, 0.356, 21.497], [8.937, 0.656, 17.765], [5.653, 9.446, 21.981], [5.644, 2.765, 23.509], [4.764, 8.75, 15.035], [3.903, 8.332, 21.692], [7.709, 2.248, 19.383], [3.897, 1.616, 23.078], [2.543, 0.523, 16.479], [3.899, 3.079, 21.684], [4.005, 4.256, 17.819], [7.401, 6.864, 23.087], [0.405, 8.335, 21.69], [0.406, 5.612, 21.498], [7.394, 3.085, 21.69], [0.211, 0.041, 19.269], [0.405, 6.869, 23.08], [2.154, 9.453, 21.983], [3.906, 5.608, 21.501], [5.884, 8.42, 16.608], [3.552, 9.291, 17.546], [0.581, 6.377, 13.62], [7.397, 1.619, 23.081], [9.157, 8.015, 23.512], [5.388, 6.839, 17.733], [6.97, 2.213, 16.451], [5.517, 9.925, 13.353], [3.256, 2.66, 14.037], [6.813, 0.304, 14.944], [1.696, 7.048, 16.049], [0.642, 4.658, 15.241], [8.278, 7.379, 19.344], [6.54, 0.218, 9.428], [7.947, 8.374, 17.284], [5.565, 3.994, 16.179], [8.962, 4.99, 13.556], [8.851, 2.012, 12.062], [0.6, 4.26, 17.751], [2.588, 6.675, 18.988], [4.247, 6.441, 14.327]]}, "structure_after_r2SCAN": {"cell_angstrom": [10.5, 10.5, 29.0], "elements": "Si Si O O O Si O Si Si O O Si O O Si O O O O O O Si O O Si Si Si Si O O O Si O O O O Si O Si O O O O O Si O O O Si O O Si O Si O O Si O O O Si O Si O O O O O Si O Si O O O O Hf O Hf O Hf O O Hf O Hf Hf O O Hf O O O Hf O Hf O Hf O O O Hf O Hf O Hf Hf O Hf O O O O O O O O O O O O Hf O O O O Hf Hf O O Hf O O O Hf Hf Hf O Hf O O Hf O O O Tb Na O O O Na Na O Na Na Tb O O Na", "tags": "01101100010001111011011010111101100111011111110010010011101000001100010021211111222212222112121221111122111221211121212122121212122221222111221111111111111111", "positions_angstrom": [[5.265, 9.789, 6.544], [7.536, 5.761, 9.557], [9.773, 6.556, 15.694], [4.364, 3.748, 6.948], [8.605, 5.331, 10.686], [3.84, 7.895, 11.669], [2.082, 4.79, 7.599], [4.171, 7.804, 8.557], [0.012, 1.104, 7.27], [3.436, 9.352, 12.179], [4.382, 6.175, 8.276], [0.307, 8.926, 6.279], [2.952, 1.602, 7.753], [6.877, 9.779, 11.419], [1.175, 6.884, 12.26], [7.358, 3.049, 13.231], [6.768, 5.501, 12.786], [5.263, 8.869, 7.921], [10.174, 3.601, 11.724], [0.75, 8.397, 12.357], [6.665, 4.502, 9.069], [3.006, 0.437, 11.834], [1.796, 2.927, 9.481], [0.81, 10.486, 6.382], [8.344, 9.077, 11.44], [8.231, 9.89, 6.516], [0.806, 3.173, 16.289], [8.739, 7.86, 15.806], [5.278, 7.628, 12.402], [9.333, 10.181, 12.05], [0.596, 0.721, 8.769], [6.074, 3.974, 12.872], [1.55, 0.763, 12.404], [3.448, 6.298, 5.908], [4.139, 8.991, 5.617], [7.344, 7.436, 15.084], [0.731, 6.001, 15.223], [7.547, 2.194, 10.285], [2.056, 1.378, 9.086], [8.034, 7.738, 12.37], [9.063, 8.441, 10.088], [9.486, 9.212, 15.17], [6.549, 6.764, 10.382], [4.93, 4.11, 13.97], [10.136, 4.778, 10.66], [3.211, 0.955, 18.351], [1.498, 8.148, 5.488], [10.365, 4.466, 9.075], [6.099, 0.741, 16.14], [6.758, 9.815, 5.857], [2.825, 8.132, 7.698], [6.318, 3.164, 9.964], [8.307, 6.558, 8.368], [2.994, 7.885, 6.091], [3.981, 8.035, 10.094], [2.918, 0.576, 10.189], [6.708, 6.884, 12.006], [8.932, 0.849, 6.907], [2.831, 6.764, 12.185], [9.318, 9.075, 5.59], [3.603, 5.219, 7.168], [0.397, 2.699, 7.16], [4.455, 2.186, 7.555], [5.073, 0.924, 6.718], [5.568, 3.664, 11.32], [0.613, 6.033, 11.014], [5.297, 2.321, 8.954], [10.45, 8.149, 7.697], [1.056, 3.74, 8.269], [4.255, 1.115, 12.562], [9.045, 8.014, 8.527], [8.076, 9.159, 7.949], [2.435, 5.178, 23.395], [4.572, 0.933, 15.675], [9.43, 5.178, 23.392], [8.817, 0.74, 15.783], [9.824, 1.167, 14.122], [4.622, 5.39, 18.978], [0.394, 6.872, 18.591], [7.534, -0.009, 19.208], [9.424, 2.368, 23.451], [2.429, -0.073, 23.401], [0.682, 1.219, 23.029], [0.685, -0.034, 21.446], [0.43, 10.01, 13.558], [9.437, 9.057, 21.932], [9.435, -0.071, 23.403], [0.681, 2.692, 21.643], [4.182, 6.468, 23.028], [5.534, 1.03, 19.406], [1.884, 2.025, 15.986], [5.932, 7.618, 23.455], [9.523, 2.551, 18.499], [5.928, -0.073, 23.388], [2.032, 7.725, 17.789], [7.69, -0.04, 21.445], [2.433, 3.805, 21.924], [9.679, 4.152, 19.705], [2.597, 3.809, 19.852], [0.544, 1.588, 19.16], [4.191, 2.541, 19.258], [5.669, 3.892, 19.835], [9.428, 3.803, 21.926], [7.668, 5.214, 21.445], [0.995, 5.107, 19.34], [4.276, 9.906, 19.253], [1.956, 9.904, 14.804], [5.925, 3.807, 21.928], [2.435, 2.37, 23.452], [1.224, 9.588, 17.422], [2.432, 7.62, 23.454], [9.777, 2.56, 16.394], [2.332, 9.15, 19.751], [6.019, 9.002, 19.759], [7.687, 7.938, 21.643], [6.257, 10.107, 17.326], [5.928, 5.176, 23.406], [9.276, 9.324, 19.814], [4.17, -0.042, 21.44], [9.166, 0.325, 17.71], [5.933, 9.049, 21.924], [5.925, 2.368, 23.452], [4.938, 8.52, 15.002], [4.184, 7.934, 21.635], [7.984, 1.849, 19.368], [4.177, 1.218, 23.021], [2.735, 0.187, 16.422], [4.18, 2.682, 21.627], [4.265, 3.871, 17.757], [7.682, 6.467, 23.03], [0.685, 7.938, 21.633], [0.687, 5.215, 21.44], [7.675, 2.688, 21.633], [0.488, -0.312, 19.241], [0.685, 6.471, 23.023], [2.434, 9.056, 21.926], [4.187, 5.211, 21.444], [6.033, 8.106, 16.576], [3.819, 8.908, 17.478], [0.716, 6.154, 13.609], [7.678, 1.221, 23.024], [9.438, 7.618, 23.455], [5.569, 6.455, 17.614], [7.104, 1.958, 16.455], [5.51, 9.892, 13.377], [3.316, 2.547, 14.1], [6.996, 0.086, 14.887], [1.95, 6.718, 15.989], [0.82, 4.368, 15.193], [8.555, 7.053, 19.285], [6.521, 0.237, 9.486], [8.112, 8.137, 17.283], [5.814, 3.843, 16.088], [8.924, 4.988, 13.596], [8.848, 1.922, 12.115], [0.869, 3.943, 17.702], [2.842, 6.296, 18.948], [4.084, 6.346, 14.408]]}, "notes_on_the_results": {"known_limit": "Where our DFT code holds a lanthanide's 4f shell in the core, it uses pslibrary's PAW files with an added f projector. That projector was set by agreement with VASP, so a repeat in VASP isn't wholly independent. "}, "run_times": ["melt and quench of 2 cells with the learned potential PET-MAD, 64 runs (158 atoms): 2,491 to 6,196 s each on 4 vCPUs (AMD EPYC, Intel Xeon).", "r²SCAN relaxation in our DFT code, 127 runs (158 atoms): 100 to 1,220 s each on 16 vCPUs (AMD EPYC, Intel Xeon).", "HSE06 single point in our DFT code, 4 runs (158 atoms): 748 to 918 s each on 16 vCPUs (Intel Xeon)."]}